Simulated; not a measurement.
{"formula": "BaLaCuTe3", "space_group": "Pnma", "property": "effective masses", "method": {"name": "r²SCAN+rVV10 without spin–orbit coupling or phonons, as the bare bands' conductivity masses, averaged over each edge's carriers at 300 K", "program": "The DFT code and BoltzTraP2 26.3.1", "known_error": "In our tests against HSE06 with spin–orbit coupling, r²SCAN's mean masses were 8% off for the electrons of 12 semiconductors and 13% off for the holes of nine, which were mostly too light."}, "notes": ["A carrier's mass is the harmonic mean over directions.", "The distance to the next band is the least at one k-point, among the states within 0.1 eV of the edge.", "Spin–orbit coupling on its heavy atoms can change the masses markedly.", "The remaining notes are on the crystal's structure and ground state.", "r²SCAN+rVV10 puts Cu's and Ag's filled d levels too high, so such a compound's gap is typically 0.6 to 1.1 eV too narrow, and can close.", "With spin–orbit coupling a gap in r²SCAN+rVV10 is usually too narrow, so it needn't be nearer the real one than the gap without."], "caution": "The crystal's structure or ground state is in some doubt; see the notes after the results.", "values": {"electron_mass_mₑ": 0.55, "electron_masses_by_direction_mₑ": {"along b": 0.33, "along c": 0.81, "along a": 0.84}, "electron_density_of_states_mass_mₑ": 0.61, "effective_density_of_conduction_states_at_300_K_per_cm3": 1.2e+19, "conduction_bottom_at": "Γ", "distance_to_the_next_conduction_band_eV": 0.26, "hole_mass_mₑ": 0.86, "hole_masses_by_direction_mₑ": {"along b": 0.62, "along c": 0.95, "along a": 1.2}, "hole_density_of_states_mass_mₑ": 1.0, "effective_density_of_valence_states_at_300_K_per_cm3": 2.6e+19, "valence_top_at": "Γ", "distance_to_the_next_valence_band_eV": 0.0}, "structure": {"cell": {"a": 11.927, "b": 4.52, "c": 14.762}, "sites": [["Ba", "4c", 0.2247, 0.25, 0.0031], ["La", "4c", 0.4854, 0.25, 0.7601], ["Cu", "4c", 0.2602, 0.25, 0.2835], ["Te", "4c", 0.0912, 0.25, 0.3987], ["Te", "4c", 0.2402, 0.25, 0.6806], ["Te", "4c", 0.4447, 0.25, 0.3844]], "relaxed_in": "r²SCAN+rVV10", "starting_structure": "a measured one from the Crystallography Open Database"}, "ground_state": {"method": "r²SCAN+rVV10", "program": "dft", "energy_above_hull_meV_per_atom": 0, "magnetic_order": "none"}, "notes_on_the_results": {"notes": ["The remaining notes are on the crystal's structure and ground state.", "The ground state's band edges weren't searched for again with spin–orbit coupling, so its gap with that may be too wide."]}, "run_times": {"this_property": ["r²SCAN+rVV10 single point with band energies, 6 runs (24 atoms, 40 k-points): from 30 s (bands at 22 k-points) to 2.0 min (bands at 320 k-points) on 16 vCPUs (AMD EPYC), summing to 7.4 min.", "BoltzTraP2, band interpolation and Boltzmann transport (24 atoms, 10 bands, 398 irreducible k-points): 6 s on 4 vCPUs (AMD EPYC).", "Together these used 2.0 vCPU-hours."]}}